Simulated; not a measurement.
{"formula": "WO2", "space_group": "I4_1md", "property": "relaxed structure and formation energy", "method": {"name": "r²SCAN", "program": "our DFT code", "known_error": "On oxides and halides in our tests, it missed measured formation enthalpies by 0.07 eV per atom and volumes by 1% on average."}, "notes": ["The hull is built from a list of measured and predicted phases of these elements, in the same method. Most of those were relaxed by a learned potential and then loosely by DFT, which in a few left the potential's cell as it was.", "In our tests the cohesive energies of 22 transition metals missed by 0.4 eV per atom on average, and a compound carries its elements' errors in proportion.", "The states at the Fermi level are averaged over about 0.1 eV.", "A label such as W1 counts that element's sites, in the structure's order.", "The formation energy is relative to bcc W and O₂ molecules."], "caution": "Some of these results are doubtful; see the notes after them.", "values": {"formation_energy_eV_per_atom": -2.067, "energy_above_hull_meV_per_atom": 35, "cohesive_energy_eV_per_atom": 6.62, "band_gap_eV": 0.0, "states_at_fermi_level_per_eV_per_atom": 0.14, "unenhanced_sommerfeld_coefficient_mJ_per_K2_per_mol_of_atoms": 0.32, "density_g_per_cm3": 10.71, "volume_Å3_per_atom": 11.15, "magnetic_order": "none", "formation_energy_with_spin_orbit_eV_per_atom": -2.049, "band_gap_with_spin_orbit_eV": 0.0, "states_at_fermi_level_with_spin_orbit_per_eV_per_atom": 0.14, "dimensions_of_bonding": 3, "is_polar": true, "nearest_neighbours_Å": {"W–O": 1.93}, "neighbours": {"W1": "6 O (2 at 1.93, 2 at 2.00 and 2 at 2.12 Å) and 1 W at 2.47 Å [WO₆ octahedron, uneven bonds, angles 85 to 103°]", "W2": "6 O (2 at 1.99 and 4 at 2.05 Å) and 1 W at 2.47 Å [WO₆ octahedron, angles 84 to 103°]", "O1": "3 W (2 at 2.05 and 1 at 2.12 Å)", "O2": "3 W (1 at 1.93, 1 at 1.99 and 1 at 2.00 Å)"}, "lowest_mixture_of_other_formulas": [{"formula": "W18O49", "space_group": "P2/m", "share_of_atoms": 0.912, "formation_energy_eV_per_atom": -2.3, "structure_is_from": "the Materials Project"}, {"formula": "W", "share_of_atoms": 0.088}], "energy_above_that_mixture_meV_per_atom": 30}, "measured": ["Measured on WO2 (P21/c): cohesive energy 6.63 eV per atom (atomization enthalpy at 298 K, from measured heats, thermochemical cycle).", "Measured on WO2 (P21/c): cohesive energy 6.71 eV per atom (heats of formation).", "Measured on WO2 (monoclinic, P21/c): cohesive energy 6.6854 eV per atom (0 K).", "Measured on WO2 (monoclinic, P21/c): density 10.8 g/cm³ (298 K).", "Measured on WO2 (P21/c): density 10.8 g/cm³.", "Measured on WO2 (P21/c): formation enthalpy -589.5 kJ/mol (298.15 K).", "Measured on WO2 (P21/c): formation enthalpy -570 kJ/mol (298 K).", "Measured on WO2 (P21/c): formation enthalpy -589.6 kJ/mol (298 K, Kubaschewski thermochemical tables).", "Measured on WO2 (P21/c): volume 11.09 Å³/atom (diffraction)."], "structure": {"cell": {"a": 6.978, "c": 5.496}, "sites": [["W", "4a", 0, 0, 0], ["W", "4a", 0, 0, 0.4502], ["O", "8b", 0, 0.2063, 0.7158], ["O", "8b", 0, 0.2243, 0.2252]], "relaxed_in": "r²SCAN", "before_relaxation": {"source": "a calculated one from the Materials Project", "space_group": "P4_2/mnm", "cell": {"a": 4.821, "c": 3.213}, "sites": [["W", "2a", 0, 0, 0], ["O", "4f", 0.2991, 0.2991, 0]]}}, "notes_on_the_results": {"notes": ["A learned potential took the first steps in at least one of the crystal's relaxations, and DFT finished the one that gave this structure. No distortion of lower symmetry was looked for, except any that an order of spins or orbitals brings, so the crystal may be unstable against one.", "The values with spin–orbit coupling rest on a further run, with no atom moved. All the others leave it out. In our tests on six compounds, our DFT code and VASP differed by 0.01 eV per atom on average in the coupling's effect on the formation energy. The coupling's change in the states at the Fermi level is only rough, above all near a band's edge, since its tetrahedra aren't corrected for the bands' curvature.", "The crystal's relaxation moved far from the starting structure.", "The crystal's relaxation began in space group P4_2/mnm with 6 atoms in the primitive cell, and didn't keep that symmetry.", "The crystal lies 35 meV per atom above another structure of this formula, one from the Materials Project in space group Pnma. That structure has a formation energy of −2.102 eV per atom and 10.9 Å³ per atom, and is listed with 36 atoms in its primitive cell. On its own mesh of k-points, that structure's gap is 0.8 eV in r²SCAN (a full calculation, which looks between those k-points, may find it up to 1 eV narrower, or closed). The Materials Project or the COD lists a sample in that space group.", "No lower state came from starting with parallel or opposed spins.", "It has no gap, as the valence and conduction bands overlap, by at least 0.61 eV.", "With spin–orbit coupling it has no gap, as the valence and conduction bands overlap by at least 0.60 eV. Without it there is none, as they overlap by at least 0.61 eV. The two overlaps come from different k-points, so a change in them needn't all be the coupling's."]}, "run_times": {"relaxation_and_ground_state": ["Our DFT code, r²SCAN single point, 29 runs: from 2 s (6 atoms, 384 k-points, light settings) to 32 s (12 atoms, 192 k-points, spin-polarised, light settings) on 4 vCPUs, summing to 6.2 min.", "Our DFT code, r²SCAN single point, 2 runs (spin-polarised, light settings): 4 s (12 atoms, 192 k-points) and 6 s (24 atoms, 96 k-points) on 16 vCPUs (AMD EPYC).", "Our DFT code, r²SCAN relaxation, 5 runs (6 atoms): from 7 s (576 k-points, 4 steps) to 25 s (512 k-points, spin-polarised, 4 steps) on 4 vCPUs (AMD EPYC), summing to 84 s.", "Our DFT code, r²SCAN relaxation, 10 runs: from 5 s (12 atoms, 7×7×7 k-mesh, 2 steps) to 6.9 min (12 atoms, 256 k-points, spin-polarised, 28 steps) on 16 vCPUs, summing to 27 min.", "Our DFT code, r²SCAN single point, 18 runs: from 9 s (12 atoms, 6×6×6 k-mesh, light settings) to 3.6 min (24 atoms, 108 k-points, spin-polarised, light settings) on 4 vCPUs (Intel Xeon), summing to 30 min.", "Our DFT code, r²SCAN relaxation (12 atoms, 7×7×7 k-mesh, 2 steps): 43 s on 4 vCPUs (Intel Xeon).", "Our DFT code, r²SCAN single point with band energies, 3 runs (12 atoms, 7×7×7 k-mesh): from 17 s (bands at 15 k-points) to 3.1 min (bands at 488 k-points) on 4 vCPUs (Intel Xeon), summing to 4.3 min.", "Our DFT code, r²SCAN single point with density of states (12 atoms, 6×6×6 k-mesh, 12×12×12 k-mesh for the density of states): 63 s on 4 vCPUs (Intel Xeon).", "Our DFT code, r²SCAN+SOC single point with density of states (12 atoms, 6×6×6 k-mesh, 12×12×12 k-mesh for the density of states): 4.3 min on 4 vCPUs (Intel Xeon).", "Our DFT code, r²SCAN+SOC single point with band energies (12 atoms, 6×6×6 k-mesh, bands at 11 k-points): 2.3 min on 4 vCPUs (Intel Xeon).", "Together these used 11 vCPU-hours."]}}